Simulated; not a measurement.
{"formula": "AgVCl5", "space_group": "C2/c", "property": "magnetic ordering temperature, exchange couplings and magnons", "method": {"name": "r²SCAN+U+rVV10 (U = 1 eV on V) fit to collinear orders' energies, with a classical Monte Carlo", "program": "The DFT code and UppASD 6.0.2", "known_error": "On oxides and fluorides with a U it was mostly too low, and came within a quarter of the measured ordering temperature for 7 of 9 in our first test but only 1 of 11 in a second, where it gave 0.1 to 2 times the measured one, and it was far too high for a ferromagnetic iodide."}, "notes": ["These values belong to the calculated collinear order, which may well not be the real one, and another order would have others.", "The couplings are from the energies of collinear orders, with the relaxed crystal held. 14 runs were made, in cells of up to 28 atoms. The k-meshes have 24 to 45 points.", "The Curie–Weiss temperature is much rougher than an ordering temperature, and can have the wrong sign where couplings compete.", "With the same couplings, quantum spins S would have mean-field and Curie–Weiss temperatures (S + 1)/S times as large as these classical ones.", "With a U the couplings and magnons may still be too strong. Classical spins order too low, which can hide that in the temperature.", "The remaining notes are on the crystal's structure and ground state.", "In our tests on five chlorides and bromides, the gap in r²SCAN with a U was up to 1.5 eV too narrow.", "r²SCAN+U+rVV10 can choose the wrong magnetic order, or give one to a crystal that really has none.", "A U can give moments to a compound with one d electron that really has none, as it does the metal SrVO₃, and VO₂, whose ions really pair."], "caution": "Some of these results are doubtful; see the notes after them.", "values": {"curie_temperature_K": null}, "structure": {"cell": {"a": 9.352, "b": 16.455, "c": 6.088, "beta": 120.06}, "sites": [["Ag", "4a", 0, 0, 0], ["V", "4e", 0, 0.3554, 0.25], ["Cl", "4e", 0, 0.8893, 0.25], ["Cl", "8f", 0.1335, 0.2823, 0.126], ["Cl", "8f", 0.1792, 0.432, 0.5491]], "relaxed_in": "r²SCAN+U+rVV10 (U = 1 eV on V)", "starting_structure": "a calculated one from the Alexandria database"}, "ground_state": {"method": "r²SCAN+U+rVV10", "program": "dft", "energy_above_hull_meV_per_atom": 97, "magnetic_order": "ferromagnetic", "kind_of_order_is_decided_in_this_method": false}, "notes_on_the_results": {"notes": ["The fit is too poor for any of the figures below to be given as a value. Such a misfit comes from couplings of more than two spins, from orbitals that are filled differently in different orders, or from longer couplings than could be fitted.", "They are fitted to E = −Σ J e·e over pairs of unit vectors, so a positive J favours parallel spins. There are 6 couplings, out to 9.4 Å, which take in those of longer bonds. Of the couplings, 5 are too small to tell from none, and taken as none. The fit has no separate term for one bond within that reach, at 8.63 Å, so its coupling is either missing or taken in by others. The fit misses the energies by 0.04 meV per spin, where those energies span 0.17 meV per spin. The spins are V 1.0 μB, by the orders' net moments.", "The chief couplings in meV, each with the first atom's number of such neighbours: V–V +0.07 (2 at 5.38 Å).", "All of one atom's couplings add up to: V +0.14 meV.", "In the model this order is stable against every small turn, so no spiral, canting or other order lies lower.", "In a classical Monte Carlo (UppASD) it orders at 0.02 K, against 0.53 K in mean field. Its couplings of over a twentieth of the strongest join the spins only into chains. The Monte Carlo's figure then rests on what little holds the order together, and on the shape of the sample that was simulated, so it isn't given as a value. Whether and where the real crystal orders would also depend on quantum fluctuations and on the anisotropy, which is left out. The Curie–Weiss temperature is +0.53 K for these classical spins.", "Magnons, by UppASD's linear spin-wave theory without anisotropy: their band is 0.55 meV wide, and some spins twist almost freely, at least in one direction, so no stiffness is given for the long waves.", "The remaining notes are on the crystal's structure and ground state.", "The crystal's relaxation moved far from the starting structure.", "The magnetic order is undecided, since the lowest states are too close to rank with confidence.", "The gap depends on the order: in r²SCAN+U+rVV10 and on the same k-points, another state, with opposed spins and no net moment, has a gap that is 0.09 eV wider."]}, "run_times": {"this_property": ["r²SCAN+U+rVV10 single point, 14 runs (spin-polarised): from 11 s (28 atoms, 24 k-points) to 51 s (28 atoms, 3×3×3 k-mesh) on 16 vCPUs, summing to 7.6 min.", "UppASD, classical Heisenberg Monte Carlo temperature scan with the model's ground state and spin waves (2 spins and 2 couplings per cell, supercells of some thousands of spins): 14 s on 16 vCPUs (Intel Xeon).", "Together these used 2.1 vCPU-hours."]}}